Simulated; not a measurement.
{"formula": "BaEuZnS3", "space_group": "Cmcm", "property": "magnetic ground state among collinear orders", "method": {"name": "r²SCAN+rVV10", "program": "dft", "known_error": "On compounds whose moments are Eu's in our tests, it told rightly whether a magnet has a net moment or is an antiferromagnet in 40 of 65, gave a net moment to 25 of the 51 antiferromagnets, and gave moments to all 6 that have no magnetic order. Its competing phases and elements may have used any of our builds. Put on one zero, their energies agreed within 0.13 meV per atom in nine of ten, but about one magnetic run in fifty ended in another state."}, "notes": ["The moments are spins alone, and a site's is that within a sphere whose radius is about 0.4 of its atom's shortest bond.", "r²SCAN can make the volume of a compound of divalent Eu 5% too small."], "caution": "Some of these results are doubtful; see the notes after them.", "values": {"magnetic_order": "antiferromagnetic", "kind_of_order_is_decided_in_this_method": false, "net_moment_μB_per_formula_unit": 0.0, "site_moments_μB": {"Eu": [6.75, -6.75]}, "list_of_orders": [{"order": "spins opposed in none of the Eu–Eu pairs at 4.12 Å, none at 5.43 Å and all at 7.08 Å", "energy_meV_per_magnetic_atom": -0.7}, {"order": "the ground state's order (spins opposed in none of the Eu–Eu pairs at 4.12 Å, all at 5.43 Å and none at 7.08 Å)", "energy_meV_per_magnetic_atom": -0.5}, {"order": "spins opposed in none of the Eu–Eu pairs at 4.12 Å, half at 5.43 Å and all at 7.08 Å", "energy_meV_per_magnetic_atom": -0.2}, {"order": "spins opposed in none of the Eu–Eu pairs at 4.12 Å, half at 5.43 Å and none at 7.08 Å", "energy_meV_per_magnetic_atom": -0.1}, {"order": "parallel spins", "energy_meV_per_magnetic_atom": 0}]}, "structure": {"cell": {"a": 4.116, "b": 13.557, "c": 10.85}, "sites": [["Ba", "4c", 0, 0.2558, 0.25], ["Eu", "4a", 0, 0, 0], ["Zn", "4c", 0, 0.5361, 0.25], ["S", "4c", 0, 0.9351, 0.25], ["S", "8f", 0, 0.3627, 0.5783]], "relaxed_in": "r²SCAN+rVV10", "starting_structure": "a calculated one from the Open Quantum Materials Database"}, "ground_state": {"method": "r²SCAN+rVV10", "program": "dft", "energy_above_hull_meV_per_atom": 46}, "notes_on_the_results": {"notes": ["By their coarse meshes of k-points, the list's energies can be several meV off.", "The magnetic order is undecided, since the lowest states are too close to rank with confidence. One of them has a net moment of 7.0 μB per formula unit, and the values are for another. Spins are parallel out to 4.12 Å, and opposed in all of the Eu–Eu pairs at 5.43 Å and in all at 6.81 Å. The spins form alternating (001) layers, 5.4 Å apart. The pairs that S bridges at over 140° are Eu–S–Eu at 5.43 Å (144°), all opposed.", "This is the lowest state found from nine collinear starts. The list's distances and energies, per Eu, are from rougher runs with fewer k-points, on the structure relaxed from parallel spins. With the full k-points, and relaxed only where that promised a gain, this state lies 0.2 meV per Eu below parallel spins. Relaxing this order promised next to no gain, so its structure is the one to which the parallel start relaxed. The order that is lowest in the list has no final run to set against this one, so the pattern of the opposed spins is in doubt. The list leaves out further states, from +0.1 up.", "r²SCAN puts europium's filled 4f states too high, which often closes a gap. In that functional the crystal's electrons nearly fill whole bands, so the real one may well be a semiconductor.", "r²SCAN+rVV10 can choose the wrong magnetic order in a metal."]}}